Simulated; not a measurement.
{"formula": "UB2", "space_group": "P6/mmm", "property": "relaxed structure and ground state", "method": {"name": "r²SCAN", "program": "dft", "spin_orbit_shift_from": {"band gap": "r²SCAN+SOC", "formation energy": "r²SCAN+SOC"}, "in_general": "The crystal is relaxed with density functional theory in a plane-wave PAW code, using r²SCAN, a meta-GGA functional, with spin. DFT starts from a learned potential's guess (PET-MAD or PET-OMat) where that lies near the starting structure, and from the starting structure too where the guess goes far. A few collinear magnetic orders are tried wherever a moment survives, and the relaxation keeps the starting symmetry unless such an order lowers it. All this is at 0 K, for perfectly ordered crystals, without zero-point energy, spin–orbit coupling, a Hubbard U or long-range dispersion forces.", "caveats": ["The moments on uranium are the spins alone, without the orbital moment, which opposes the spin and is usually as large or larger. The real moments on uranium, and their order, may be quite different, and in many such metals they vanish.", "DFT can miss strong correlation in the 5f bands of uranium, so the real states at the Fermi level may be quite different.", "In our tests, r²SCAN's volumes for metals with moments on uranium ran from 4% too small to 7% too large."]}, "notes": ["A partly filled 5f shell has several states in r²SCAN, and a calculation can end in one that is up to 0.1 eV per atom above the lowest, with another gap and another ranking of the magnetic orders. In our tests, r²SCAN's volumes for metals with moments on uranium ran from 4% too small to 7% too large.", "The moments on uranium are the spins alone, without the orbital moment, which opposes the spin and is usually as large or larger. The real moments on uranium, and their order, may be quite different, and in many such metals they vanish.", "Uranium has no stable isotope, so this crystal is radioactive."], "caution": "Some of these results are doubtful; see the notes after them.", "structure": {"cell": {"a": 3.086, "c": 4.054}, "sites": [["U", "1a", 0, 0, 0], ["B", "2d", "1/3", "2/3", 0.5]], "relaxed_in": "r²SCAN", "starting_structure": "a measured one from the Crystallography Open Database", "before_relaxation": {"space_group": "P6/mmm", "cell": {"a": 3.13, "c": 3.989}, "sites": [["U", "1a", 0, 0, 0], ["B", "2d", "1/3", "2/3", 0.5]]}}, "values": {"volume_Å3_per_atom": 11.14, "density_g_per_cm3": 12.9, "formation_energy_eV_per_atom": -0.597, "cohesive_energy_eV_per_atom": 6.55, "band_gap_eV": 0.0, "formation_energy_with_spin_orbit_eV_per_atom": -0.626, "band_gap_with_spin_orbit_eV": 0.0, "magnetic_order": "ferromagnetic", "net_spin_moment_μB_per_formula_unit": 1.2, "largest_atomic_spin_moment_μB": 1.02}, "measured": ["Measured at an unlisted temperature: a = 3.130 Å and c = 3.989 Å (Toth et al., Monatshefte für Chemie - Chemical Monthly, 1961; COD 1510847). The relaxed volume is 1.2% smaller."], "notes_on_the_results": {"notes": ["Relaxed UB₂: space group P6/mmm, 3 atoms in the primitive cell, 11.14 Å³ per atom, 12.90 g/cm³", "Neighbours: U has 12 B at 2.70 Å and 6 U at 3.09 Å. B has 3 B at 1.78 Å and 6 U at 2.70 Å.", "Formation energy: −0.597 eV per atom, from α-U (space group Cmcm) and α-rhombohedral B (space group R-3m).", "Cohesive energy: 6.55 eV per atom, from free atoms. The elements' own are U 5.46, B 6.19. U's measured enthalpy of sublimation is 5.5 eV (the OECD NEA's Chemical Thermodynamics). The method's error in an element's own can carry over to a compound's. The calculated values leave out spin–orbit coupling, which raises the cohesive energy of this crystal by 0.03 eV per atom, to 6.58. That estimate combines the change in its formation energy with those in the elements' own cohesive energies.", "Magnetism: undecided, since the lowest states are too close to rank with confidence. One has opposed spins and no net moment, and the results here are for another, which is ferromagnetic, with a net moment of 1.20 μB per formula unit (μ₀M = 0.419 T). The moments within atomic spheres, whose radii are about 0.4 of each atom's shortest bond and so grow with it, are U 1.02 μB.", "This is the lowest state found from nine collinear starts. On the structure relaxed from parallel spins, rougher runs with fewer k-points give the states these energies in meV per U, by the share of U–U pairs that are opposed: parallel, 0; none at 3.08 Å and all at 4.06 Å, +8.0; 1/3 at 3.08 Å and none at 4.06 Å (0.8 μB on U), +27; 1/3 at 3.08 Å and all at 4.06 Å (0.7 μB on U), +29. With each relaxed and with the full k-points, the best other state lies 2.4 meV per U higher. The list leaves out further states, from +34 up.", "Band gap (r²SCAN): none, so it is a metal. The density of states at the Fermi level, averaged over about 0.1 eV, is 0.66 per eV per atom. Its spin polarisation is 20%, in favour of the majority spin. DFT can miss strong correlation in the 5f bands of uranium, so the real states at the Fermi level may be quite different.", "In r²SCAN it is a metal with spin–orbit coupling and without it. The coupling raises the density of states at the Fermi level by 0.30 per eV per atom, to 0.96.", "Spin moments in μB with the coupling (and without it, on the same k-mesh), started from the ground state's own along c: U 0.87 (1.00), net 1.04 (1.18) per formula unit. Orbital moments aren't counted.", "In r²SCAN the coupling lowers the formation energy by 0.029 eV per atom, to −0.626."]}, "run_times": {"this_calculation": ["r²SCAN single point, 10 runs: from 3 s (3 atoms, 1,296 k-points, light settings) to 44 s (12 atoms, 324 k-points, spin-polarised, light settings) on 4 vCPUs (AMD EPYC), summing to 2.2 min.", "r²SCAN single point, 4 runs (spin-polarised): from 8 s (6 atoms, 3,872 k-points) to 28 s (12 atoms, 648 k-points) on 16 vCPUs (AMD EPYC), summing to 59 s.", "r²SCAN relaxation (3 atoms, 1,296 k-points, spin-polarised, 6 steps): 28 s on 4 vCPUs (AMD EPYC).", "r²SCAN relaxation, 4 runs (spin-polarised, 5 steps): from 28 s (3 atoms, 7,744 k-points) to 75 s (12 atoms, 648 k-points) on 16 vCPUs (AMD EPYC), summing to 3.4 min.", "r²SCAN single point with band energies (3 atoms, 7,744 k-points, bands at 444 k-points, spin-polarised): 46 s on 4 vCPUs (AMD EPYC).", "r²SCAN single point with density of states (3 atoms, 5,054 k-points, spin-polarised): 33 s on 4 vCPUs (AMD EPYC).", "r²SCAN+SOC single point with density of states (3 atoms, 5,054 k-points): 41 s on 16 vCPUs (AMD EPYC).", "Together these used 97 vCPU-minutes."]}}